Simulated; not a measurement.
{"formula": "Zr2N2Se", "space_group": "P6_3/mmc", "property": "point defect", "of": {"defect": "N vacancy"}, "method": {"name": "DD-RSH-CAM supercell at one k-point, with the atoms held where r²SCAN left them after a search in PBEsol, and corrected for its size", "program": "VASP 6.6.1, with our DFT code for the band gap and the permittivities, and pydefect 0.10.1 for the correction", "known_error": "Seven anion vacancies' levels were 0.2 eV from measured ones on average."}, "notes": ["Charges from +3 to +1 were calculated, in a supercell of 70 atoms whose images lie 9.7 Å apart. There, at one mean-value k-point, away from Γ, VASP relaxed five defect structures with PBEsol, and then, with r²SCAN, the best at each charge that the defect held. A relaxation stops, often at its first step in the second functional, once it is predicted to gain under 4 meV more in the first or 8 meV in the second, and that gain is counted. One that runs out of steps may have up to 50 meV left. The size correction (after Kumagai and Oba) uses a static permittivity of 21 to 28 by axis.", "VASP then ran DD-RSH-CAM on three of the defect's structures and on the perfect cell, with the atoms held. Those are the states that were stable in r²SCAN or might become so, and the hybrid hasn't tested any other charge. The valence-band top is the perfect cell's highest level, moved by r²SCAN's step from its k-point to the true top, and the gap of 1.2 eV is DD-RSH-CAM's by our DFT code. DD-RSH-CAM's share of exact exchange falls from 100% at short range to 11% at long range, which is the inverse of the crystal's electronic permittivity, and is half way between at 0.3 Å. Where a band edge is made of d levels whose shell isn't full, DD-RSH-CAM's gap can be far too wide: by 1 to 3 eV in the monoxides from MnO to NiO (Liu et al., 2020, J. Phys.: Condens. Matter 32, 015502). In our tests it is 0.7 eV too wide in TiO₂, whose shell is empty, and in LiCoO₂, whose cobalt has no moment, it is 6.5 eV where HSE06 gives 4.2.", "A shallow level's depth isn't the hybrid's own, since the model takes its mass and permittivity from the study in r²SCAN."], "caution": "Some of these results are doubtful; see the notes after them.", "structure": {"cell": {"a": 3.653, "c": 13.259}, "sites": [["Zr", "4f", "1/3", "2/3", 0.0982], ["N", "4f", "1/3", "2/3", 0.5658], ["Se", "2b", 0, 0, 0.25]], "relaxed_in": "r²SCAN", "starting_structure": "a calculated one from the Materials Project"}, "values": {"host_band_gap_eV": 1.2, "stable_charges": [3, 2, 1, 0], "further_charges_may_be_stable": true, "transition_levels": [{"charges": "+3/+2", "above_valence_band_eV": 0.23, "below_conduction_band_eV": 0.97}, {"charges": "+2/+1", "above_valence_band_eV": 0.5, "below_conduction_band_eV": 0.71}, {"charges": "+1/0", "above_valence_band_eV": 1.19, "below_conduction_band_eV": 0.01, "kind": "shallow donor"}]}, "ground_state": {"method": "r²SCAN", "program": "our DFT code", "energy_above_hull_meV_per_atom": 0, "magnetic_order": "none"}, "notes_on_the_results": {"notes": ["As the Fermi level rises through the gap, the defect's charge goes from +3 to +2, then +1, then 0. (+3/+2) lies 0.23 eV above the valence-band top and 0.97 eV below the conduction-band bottom. (+2/+1) lies 0.50 eV above the valence-band top and 0.71 eV below the conduction-band bottom. (+1/0) is shallow: no supercell had that charge, and a hydrogen-like model with a calculated band mass of 0.42 free-electron masses binds it by roughly 0.011 eV. No negative state was found to be stable in the gap.", "Counting from the valence-band top, the study from r²SCAN's energies, in HSE06's gap of 1.2 eV, has (+3/+2) at 0.17 eV; (+2/+1) at 0.46 eV; (+1/0) shallow, about 0.011 eV from the conduction-band bottom by a hydrogen-like model. That puts (+3/+2) 0.99 eV and (+2/+1) 0.69 eV below HSE06's conduction-band bottom.", "At a charge of +3, its 4 nearest Zr (at first 2.16 Å away) move about 0.25 Å outwards. At a charge of +2, with one unpaired electron and 74% of the atoms' spin on four Zr, its 4 nearest Zr (at first 2.16 Å away) move about 0.15 Å outwards. At a charge of +1, its 4 nearest Zr (at first 2.16 Å away) move about 0.05 Å outwards.", "No run was made at a charge of 0, so a deeper state there isn't ruled out. No run was made at a negative charge, since the search stops where PBEsol shows no level of the defect's own for more electrons, so such a state isn't ruled out. That near the valence-band top, and at so high a charge, (+3/+2) may not lie in the gap at all, given the error of the correction for the cell's size. No search was made for a distortion that traps its electron on the host's atoms, and one so light is taken to stay free.", "The remaining notes are on the crystal's structure and ground state.", "Learned potentials relaxed some other structures of this formula and put them higher, and DFT didn't calculate them, so one may still be lower.", "At its size, the gap in r²SCAN is typically 20 to 40% too narrow, by our tests, and can be under half the real one."]}, "run_times": {"this_property": ["Our DFT code, r²SCAN DFPT permittivity and Born charges with their ground state (10 atoms, 128 k-points, further k-points of its own for the field's response): 12 s on 16 vCPUs (AMD EPYC).", "Our DFT code, RPA@r²SCAN dielectric matrix at one q-point with its ground state (10 atoms, 9 k-points, 639 empty bands, 150 eV screening cutoff): 12 s on 16 vCPUs (Intel Xeon).", "Our DFT code, DD-RSH-CAM single point (10 atoms, 128 k-points): 52 s on 16 vCPUs (Intel Xeon).", "Our DFT code, DD-RSH-CAM's screened stand-in single point with band energies (10 atoms, 128 k-points, bands at 1 k-point): 1.7 min on 16 vCPUs (Intel Xeon).", "Our DFT code, r²SCAN single point (10 atoms, 98 k-points): 6 s on 4 vCPUs (Intel Xeon Platinum 8488C).", "Our DFT code, HSE06 single point with band energies (10 atoms, 128 k-points, bands at 1 k-point): 42 s on 16 vCPUs (Intel Xeon).", "Our DFT code, r²SCAN single point with band energies (10 atoms, 192 k-points, bands at 4 k-points): 6 s on 4 vCPUs (Intel Xeon).", "Our DFT code, r²SCAN DFPT Γ-point phonons, permittivity and Born charges with their ground state (10 atoms, 128 k-points, further k-points of its own for the field's response): 19 s on 16 vCPUs (AMD EPYC).", "pydefect, finite-size charge corrections, 11 runs: 2 to 4 s each on 4 vCPUs, summing to 31 s.", "Its runs, timed or not, include those on the perfect crystal, and the semilocal search for the defect's structures."]}}